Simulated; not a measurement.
{"formula": "CsMgI3", "space_group": "P6_3/mmc", "property": "band gap under pressure", "method": {"name": "r²SCAN+rVV10, from cells of slightly less and more volume with the shape and atoms relaxed, at 0 K", "program": "dft", "known_error": "In our tests of r²SCAN on nine mostly stiff crystals without moments, the gap's dE/d ln V was on average 1.0 eV from the measured one and its dE/dP 7 meV per GPa, though a soft crystal's error per GPa can be many times that."}, "notes": ["The slopes leave out spin–orbit coupling, which can change them.", "The remaining notes are on the crystal's structure and ground state.", "The gap of a halide in r²SCAN+rVV10 is typically 25 to 35% too narrow, by our tests."], "caution": "Some of these results are doubtful; see the notes after them.", "structure": {"cell": {"a": 8.164, "c": 6.942}, "sites": [["Cs", "2c", "1/3", "2/3", 0.25], ["Mg", "2a", 0, 0, 0], ["I", "6h", 0.8347, 0.6694, 0.25]], "relaxed_in": "r²SCAN+rVV10", "starting_structure": "a calculated one from the Materials Project"}, "values": {"gap_slope_with_pressure_meV_per_GPa": -74.5, "gap_slope_with_log_volume_eV": 1.13, "least_direct_gap_slope_with_log_volume_eV": 0.85, "hydrostatic_bulk_modulus_GPa": 15.2}, "ground_state": {"method": "r²SCAN+rVV10", "program": "dft", "energy_above_hull_meV_per_atom": 0, "band_gap_eV": 3.63, "band_gap_with_spin_orbit_eV": 3.54, "magnetic_order": "none"}, "notes_on_the_results": {"notes": ["With 2% less and more volume (steps of 0.02 in ln V), and the shape and atoms relaxed, the pressure changes by +0.32 and −0.29 GPa, which is a bulk modulus of 15.2 GPa. Each 1% of volume changes a by 0.34% and c by 0.32%.", "The r²SCAN+rVV10 gap changes by −23 meV when squeezed and by +22 meV when stretched, so dE/d ln V is 1.13 eV and dE/dP is −74.5 meV per GPa.", "The least direct gap changes by −17 meV when squeezed and by +17 meV when stretched, so its dE/d ln V is 0.85 eV and its dE/dP is −56.0 meV per GPa.", "A slope of under 1 eV in the volume is within the method's error, so even its sign is unsure.", "The remaining notes are on the crystal's structure and ground state.", "Learned potentials relaxed some other structures of this formula and put them higher, and DFT didn't calculate them, so one may still be lower."]}, "run_times": {"this_property": ["r²SCAN+rVV10 relaxation in a fixed cell, 5 runs (10 atoms, 150 k-points): from 8 s (1 step) to 14 s (3 steps) on 16 vCPUs (AMD EPYC), summing to 50 s.", "r²SCAN+rVV10 single point with band energies, 3 runs (10 atoms, 36 k-points, bands at 31 k-points): 16 s each on 4 vCPUs (AMD EPYC), summing to 48 s.", "Together these used 17 vCPU-minutes."]}}